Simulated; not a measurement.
{"formula": "TiNbCu2Ge4", "space_group": "P4mm", "property": "electric field gradients and quadrupole couplings", "method": {"name": "r²SCAN", "program": "dft", "known_error": "In our tests on 74 crystals, 83 quadrupole couplings of various elements lay typically 10% from the measured ones, and within 25% four times in five, though small ones can be far off."}, "notes": ["The gradients are for atoms at rest. Vzz is the tensor's principal value of largest size. A coupling is the size of eQVzz/h, for the isotope's tabulated quadrupole moment Q (Stone, IAEA, INDC(NDS)-0833, 2021). A site's number counts its element's sites in the structure's order."], "caution": "Some of these results are doubtful; see the notes after them.", "structure": {"cell": {"a": 3.664, "c": 8.931}, "sites": [["Ti", "1a", 0, 0, 0], ["Nb", "1b", 0.5, 0.5, 0.4597], ["Cu", "2c", 0.5, 0, 0.736], ["Ge", "1a", 0, 0, 0.5525], ["Ge", "1b", 0.5, 0.5, 0.9197], ["Ge", "2c", 0.5, 0, 0.2285]], "relaxed_in": "r²SCAN", "starting_structure": "a calculated one from the Open Quantum Materials Database"}, "values": {"sites": {"Ti": {"Vzz_1e21_V_per_m2": -0.52, "asymmetry": 0.0, "isotope": "49Ti", "quadrupole_coupling_size_MHz": 3.09, "highest_NQR_line_MHz": 0.663}, "Nb": {"Vzz_1e21_V_per_m2": -2.37, "asymmetry": 0.0, "isotope": "93Nb", "quadrupole_coupling_size_MHz": 18.3, "highest_NQR_line_MHz": 3.06}, "Cu": {"Vzz_1e21_V_per_m2": 1.75, "asymmetry": 0.01, "Vzz_axis": "along c", "isotope": "63Cu", "quadrupole_coupling_size_MHz": 9.3, "highest_NQR_line_MHz": 4.65}, "Ge1": {"Vzz_1e21_V_per_m2": 7.84, "asymmetry": 0.0, "isotope": "73Ge", "quadrupole_coupling_size_MHz": 37.1, "highest_NQR_line_MHz": 6.19}, "Ge2": {"Vzz_1e21_V_per_m2": 10.9, "asymmetry": 0.0, "isotope": "73Ge", "quadrupole_coupling_size_MHz": 51.5, "highest_NQR_line_MHz": 8.59}, "Ge3": {"Vzz_1e21_V_per_m2": -10.1, "asymmetry": 0.02, "isotope": "73Ge", "quadrupole_coupling_size_MHz": 47.8, "highest_NQR_line_MHz": 7.97}}}, "ground_state": {"method": "r²SCAN", "program": "dft", "energy_above_hull_meV_per_atom": 0, "magnetic_order": "none"}, "notes_on_the_results": {"notes": ["By Löwdin's projections, Cu's d orbitals hold 9.71 electrons, and dxy + dx²−y² − (dxz + dyz)/2 − dz² is +0.03, with z along the axis of Vzz. These counts move charge from anions to cations, so they compare only between sites with like neighbours, and to about 0.03 electron. A positive imbalance makes Vzz more positive, but uneven p orbitals, which aren't counted, often outweigh it.", "At Ti, Nb, Ge1, Ge2 and Ge3, a coarser mesh of k-points may change the gradient by up to a quarter, or by 0.04 × 10²¹ V/m² where it is small."]}, "run_times": {"this_property": ["r²SCAN single point with electric field gradients (8 atoms, 3,388 k-points): 31 s on 16 vCPUs (AMD EPYC).", "r²SCAN single point with electric field gradients (8 atoms, 1,440 k-points): 48 s on 4 vCPUs (AMD EPYC).", "r²SCAN single point (8 atoms, 726 k-points): 41 s on 4 vCPUs (AMD EPYC).", "Together these used 14 vCPU-minutes."]}}